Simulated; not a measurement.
{"property": "segregation of a dopant, solute or vacancy to a planar fault", "host": "Pt", "host_structure": "fcc", "fault": "intrinsic stacking fault on (1 1 1)", "guest": "La on a site of Pt", "series": ["Guests on sites of Pt at the intrinsic stacking fault on (1 1 1) in fcc Pt"], "definition": "A segregation energy is that of the cell with the guest at a site, less that with it at the reference, 12.6 Å from the fault's middle. A negative one means that the fault binds the guest.", "method": "r²SCAN, with plane waves and PAW, in a fixed periodic cell of 132 sites, in which the faults lie 25 Å apart and the guest 9.7 Å from its images. The learned potential PET-MAD, which knows no charge, relaxed 15 starts, with the guest or its neighbours pushed off each site. r²SCAN relaxed every atom, from each ideal site, keeping each start's symmetry. The plane waves faded out smoothly about a cutoff of 570 eV, with Gaussian smearing of 0.2 eV, and energies are taken to zero width. It was relaxed on 4×4×1 k-points, and its energy is on 7×7×2. The DFT code's search for lower electronic states ran on each final structure, on the coarser mesh, and included magnetic ones. PBEsol and RPBE repeated the main sites as single points on r²SCAN's structures, at 330 and 330 eV. The structures were scaled by 0.994 for PBEsol and 1.013 for RPBE, which brings the pure host to that functional's own volume. There is no spin–orbit coupling, and no vibration or temperature. Neighbours are listed out to 3.40 Å, or to 1.22 times the nearest one's distance if that is more.", "known_errors": "No segregation energy has been checked directly. The changes that they imply in an intrinsic fault's energy missed their check against four measured alloys of Cu and Ag, with 5 to 10% of solute: all fell, as measured, but the median error was 75% (8 mJ/m²), and the three of Cu fell too far. Wider or longer cells, or denser k-meshes, moved the energies of ten substitutional solutes in nonmagnetic elemental metals by 0.005 eV (5%) on average, and at most by 0.02. Larger cells weren't tried in compounds. A search with three times the starts and no symmetry changed one of 13 cases drawn at random, none of them an interstitial, by over 0.01 eV. That was Ni in TiN, by 0.06, which can leave its site in several directions. A metal's expansion is an estimate, corrected by the finer mesh's stress and a guessed stiffness, and can differ by 0.05 Å from its relaxed structure's.", "segregation_energy_on_the_site_nearest_the_fault's_middle_eV": {"r2SCAN": -0.519, "PBEsol": -0.448, "RPBE": -0.437}, "agreement": "The methods agree on the sign. They span 0.082, or 18% of their mean size.", "sites": [{"height_ang": -1.17, "segregation_energy_eV": {"r2SCAN": -0.519, "PBEsol": -0.448, "RPBE": -0.437}, "r2SCAN": {"without_the_guest": {"stacking": "hexagonal", "neighbours_ang": "6 Pt at 2.787, 3 Pt at 2.806, 3 Pt at 2.832", "bader_charge_e": -0.01}, "neighbours_ang": "6 Pt at 2.868, 3 Pt at 2.893, 3 Pt at 2.943", "move_off_the_site_ang": 0.12, "bader_charge_e": 1.5, "segregation_on_the_coarser_mesh_eV": -0.49}}, {"height_ang": -3.46, "segregation_energy_eV": {"r2SCAN": -0.363, "PBEsol": -0.291, "RPBE": -0.297}, "r2SCAN": {"without_the_guest": {"stacking": "cubic", "neighbours_ang": "3 Pt at 2.781, 6 Pt at 2.787, 3 Pt at 2.806", "bader_charge_e": 0.01}, "neighbours_ang": "6 Pt at 2.851, 3 Pt at 2.869, 3 Pt at 2.944", "move_off_the_site_ang": 0.16, "bader_charge_e": 1.49, "segregation_on_the_coarser_mesh_eV": -0.349}}, {"height_ang": -5.73, "segregation_energy_eV": {"r2SCAN": -0.024}, "r2SCAN": {"without_the_guest": {"stacking": "cubic", "neighbours_ang": "6 Pt at 2.783, 6 Pt at 2.787", "bader_charge_e": 0.0}, "neighbours_ang": "6 Pt at 2.845, 3 Pt at 2.870, 3 Pt at 2.879", "move_off_the_site_ang": 0.0, "bader_charge_e": 1.48, "segregation_on_the_coarser_mesh_eV": -0.027}}, {"height_ang": -10.28, "segregation_energy_eV": {"r2SCAN": 0.005}, "r2SCAN": {"without_the_guest": {"stacking": "cubic", "neighbours_ang": "12 Pt at 2.787", "bader_charge_e": 0.0}, "neighbours_ang": "6 Pt at 2.847, 6 Pt at 2.879", "move_off_the_site_ang": 0.0, "bader_charge_e": 1.48, "segregation_on_the_coarser_mesh_eV": 0.007}}, {"height_ang": -12.56, "role": "the reference", "stands_at_eV": 0.0, "r2SCAN": {"without_the_guest": {"stacking": "cubic", "neighbours_ang": "12 Pt at 2.787", "bader_charge_e": 0.0}, "neighbours_ang": "6 Pt at 2.847, 6 Pt at 2.879", "move_off_the_site_ang": 0.0, "bader_charge_e": 1.48}}], "change_in_the_fault's_energy_for_each_percent_of_those_sites_mJ_per_m2": {"about": "It's an estimate for dilute guests spread at random, with no segregation. One part sums the energies on the 6 atomic planes of Pt nearest the fault, and is uncertain by about 0.7, from the reference alone. The other is from the fault's own stress, as each per cent changes the lattice by +0.285%, taken as alike along all axes.", "r2SCAN": -31.5, "its_parts": {"from_the_sites": -43.2, "from_the_lattice": 11.6}}, "relaxation_volume_at_the_reference_from_the_cell's_pressure_r2SCAN_ang3": 13.1, "clean_fault_r2SCAN": {"energy_mJ_per_m2": 336, "expansion_along_the_normal_ang": 0.08, "volume_for_each_site_ang3": 15.36}, "perfect_crystal_r2SCAN": {"space_group": "Fm-3m (225)", "unstrained_cell_to_which_the_indices_refer": {"a_ang": 3.942, "b_ang": 3.942, "c_ang": 3.942, "alpha": 90.0, "beta": 90.0, "gamma": 90.0}, "bulk_modulus_at_fixed_shape_and_sites_GPa": 271}, "structures_r2SCAN": {"about": "The atoms are those nearest the guest, in Å from it, with z along the fault's normal.", "cell_ang": [[8.361, -4.827, 0.0], [0.0, 9.655, 0.0], [0.0, 0.0, 25.116]], "at_a_height_of_-1.17_ang": ["La 0.000 0.000 0.000", "Pt 1.462 2.464 -0.117", "Pt 2.865 0.034 -0.117", "Pt -1.403 -2.498 -0.117", "Pt 1.403 -2.498 -0.117", "Pt -2.865 0.034 -0.117", "Pt -1.462 2.464 -0.117", "Pt 1.493 0.862 2.323", "Pt 0.000 -1.724 2.323", "Pt -1.493 0.862 2.323", "Pt 1.414 0.816 -2.449", "Pt 0.000 -1.632 -2.449", "Pt -1.414 0.816 -2.449", "Pt -2.741 -1.583 2.213", "Pt 2.741 -1.583 2.213", "Pt 0.000 3.165 2.213", "Pt -2.767 -1.598 -2.418", "Pt 2.767 -1.598 -2.418", "Pt 0.000 3.195 -2.418", "Pt 0.000 0.000 4.539", "Pt -4.149 -2.396 -0.128", "Pt 0.000 4.791 -0.128", "Pt 4.149 -2.396 -0.128", "Pt 1.390 -4.079 2.223", "Pt -2.837 3.243 2.223", "Pt 1.388 -4.037 -2.445", "Pt -2.802 3.220 -2.445", "Pt -1.390 -0.803 -4.701", "Pt 0.000 1.605 -4.701", "Pt 1.390 -0.803 -4.701"], "at_the_reference": ["La 0.000 0.000 0.000", "Pt 1.423 2.466 0.000", "Pt 2.847 0.000 0.000", "Pt -1.423 -2.466 0.000", "Pt 1.423 -2.466 0.000", "Pt -2.847 0.000 0.000", "Pt -1.423 2.466 0.000", "Pt 1.431 0.826 -2.357", "Pt -1.431 -0.826 2.357", "Pt 1.431 -0.826 2.357", "Pt 0.000 -1.653 -2.357", "Pt 0.000 1.653 2.357", "Pt -1.431 0.826 -2.357", "Pt 2.773 1.601 2.290", "Pt -2.773 -1.601 -2.290", "Pt 0.000 -3.202 2.290", "Pt 2.773 -1.601 -2.290", "Pt -2.773 1.601 2.290", "Pt 0.000 3.202 -2.290", "Pt 0.000 -4.827 0.000", "Pt 4.181 -2.414 0.000", "Pt 2.804 -3.225 2.299", "Pt 1.391 -4.041 -2.299", "Pt -1.391 4.041 2.299", "Pt -2.804 3.225 -2.299", "Pt 1.393 0.804 4.597", "Pt -1.393 -0.804 -4.597", "Pt 0.000 -1.608 4.597", "Pt 1.393 -0.804 -4.597", "Pt -1.393 0.804 4.597"]}, "run_times": ["r²SCAN relaxation of the perfect crystal, in the DFT code (1 atoms): 16 s on 8 vCPUs (AMD EPYC).", "r²SCAN relaxation of a fault, with single points of it and of the perfect crystal, in the DFT code (11 atoms): 445 s on 16 vCPUs (AMD EPYC).", "a search of a guest's sites and forms on the learned potential PET-MAD (132 atoms): 50 s on 16 vCPUs (AMD EPYC).", "r²SCAN runs of the wide cell without a guest, in the DFT code, 2 runs (132 atoms): 96 to 540 s each on 16 vCPUs (AMD EPYC, Intel Xeon 6975P-C).", "r²SCAN relaxation and single point of a guest at one site, in the DFT code, 5 runs (132 atoms): 2,282 to 3,427 s each on 16 vCPUs (AMD EPYC, AMD EPYC 9755, Intel Xeon).", "PBEsol search for the perfect crystal's volume, in the DFT code (1 atoms): 5 s on 8 vCPUs (AMD EPYC).", "PBEsol single points on r²SCAN's structures, in the DFT code, 3 runs (132 atoms): 358 to 880 s each on 16 vCPUs (AMD EPYC, Intel Xeon).", "RPBE search for the perfect crystal's volume, in the DFT code (1 atoms): 5 s on 8 vCPUs (AMD EPYC).", "RPBE single points on r²SCAN's structures, in the DFT code, 3 runs (132 atoms): 440 to 1,397 s each on 16 vCPUs (AMD EPYC, Intel Xeon, Intel Xeon 6975P-C)."]}